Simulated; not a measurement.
{"formula": "SrCO3", "space_group": "Pnma", "property": "the elastic constants, and the bulk, shear and Young's moduli", "method": {"name": "small strains, starting from the crystal as relaxed in r²SCAN+D4", "program": "our DFT code", "run_in": "r²SCAN+D4", "as_run": ["Our DFT code strained the relaxed crystal, in r²SCAN+D4."], "by_quantity": ["bulk modulus: r²SCAN+D4, Hill's mean"], "in_general": "The cell is strained slightly along each independent direction, its atoms are relaxed, and the elastic constants are read from the stresses, in the ground state's own method and magnetic order. The moduli are Hill's means for a dense polycrystal at 0 K. They say how a perfect crystal gives at first, and nothing of when it yields or breaks. Our DFT code, VASP or ABINIT gives the forces and stresses, and our own scripts fit the constants to them. Outside our DFT code they also relax the atoms, and they correct VASP's stress for its cutoff."}, "notes": ["Our DFT code strained the relaxed crystal, in r²SCAN+D4."], "structure": {"cell": {"a": 5.959, "b": 5.105, "c": 8.405}, "sites": [["Sr", "4c", 0.243, 0.25, 0.0836], ["C", "4c", 0.0879, 0.25, 0.7411], ["O", "4c", 0.0977, 0.25, 0.5884], ["O", "8d", 0.0883, 0.0318, 0.8181]], "relaxed_in": "r²SCAN+D4", "starting_structure": "a measured one from the Crystallography Open Database"}, "values": {"bulk_modulus_in_GPa": 67, "shear_modulus_in_GPa": 34, "Young's_modulus_in_GPa": 87}, "notes_on_the_results": {"notes": ["Elastic constants in GPa (atoms relaxed under strains of about 1%, x along a and y in the plane of a and b): C₁₁ = 78.5, C₁₂ = 35.6, C₁₃ = 47.0, C₂₂ = 161, C₂₃ = 58.8, C₃₃ = 111, C₄₄ = 39.9, C₅₅ = 36.9, C₆₆ = 28.9.", "A polycrystal, by Hill's mean: bulk modulus 66.9 GPa, shear modulus 33.8 GPa, Young's modulus 86.7 GPa, Poisson's ratio 0.28.", "A scan of these strained cells with the program dftd4 found no sharp step in D4."]}, "run_times": {"this_calculation": ["Our DFT code, r²SCAN+D4 relaxation in a fixed cell for the elastic constants, 7 runs (20 atoms, 72 k-points): from 19 s to 39 s (both of those: 6 steps) on 16 vCPUs, summing to 3.0 min.", "dftd4, D4 dispersion coefficients under strain (20 atoms): 1 s on 4 vCPUs (Intel Xeon).", "Together these used 48 vCPU-minutes."]}}